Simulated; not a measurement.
{"formula": "K3Na2SnAs3", "space_group": "Cmce", "property": "spin–orbit splittings at the band edges", "method": {"name": "r²SCAN with spin–orbit coupling", "program": "dft", "known_error": "In our tests on 11 semiconductors with no atom heavier than tellurium, r²SCAN's split-off energies were typically 5% under the measured ones (in Carrier and Wei, arXiv:cond-mat/0403409), while its gaps are usually too narrow, and its spin splittings have had only one test against measurement (Sakano et al., arXiv:1205.3005)."}, "notes": ["The bands, and so the gap, were made self-consistent with spin–orbit coupling, with no atom moved.", "The crystal has an inversion, which with time reversal keeps every level twofold, so no band's spins are split."], "caution": "The crystal's structure or ground state is in some doubt; see the notes after the results.", "structure": {"cell": {"a": 20.29, "b": 6.748, "c": 15.292}, "sites": [["K", "8f", 0, 0.2362, 0.1781], ["K", "16g", 0.167, 0.2305, 0.8251], ["Na", "8d", 0.0814, 0, 0], ["Na", "8d", 0.2451, 0, 0], ["Sn", "8d", 0.4109, 0, 0], ["As", "8f", 0, 0.2069, 0.4045], ["As", "16g", 0.1594, 0.2237, 0.6062]], "relaxed_in": "r²SCAN+rVV10", "starting_structure": "a measured one from the Crystallography Open Database"}, "values": {"r²SCAN_gap_without_the_coupling_eV": 1.13, "r²SCAN_gap_with_the_coupling_eV": 1.09, "valence_top_at": "Γ", "conduction_bottom_at": "Γ", "valence_spin_splitting_meV": 0, "valence_spin_splitting_coefficient_α_eV_Å": 0, "conduction_spin_splitting_meV": 0, "conduction_spin_splitting_coefficient_α_eV_Å": 0}, "ground_state": {"method": "r²SCAN+rVV10", "program": "dft", "energy_above_hull_meV_per_atom": 0, "magnetic_order": "none"}, "notes_on_the_results": {"notes": ["Without the coupling, neither edge is a threefold level that lies clear of the other bands, so no split-off energy is given.", "The remaining notes are on the crystal's structure and ground state.", "At its size, the gap in r²SCAN+rVV10 is typically 20 to 40% too narrow, by our tests, and can be under half the real one."]}, "run_times": {"this_property": ["r²SCAN single point (36 atoms, 12 k-points): 24 s on 4 vCPUs (Intel Xeon).", "r²SCAN single point (36 atoms, 48 k-points): 22 s on 16 vCPUs (Intel Xeon).", "r²SCAN single point with band energies, 2 runs (36 atoms, 12 k-points): 11 s (bands at 8 k-points) and 20 s (bands at 17 k-points) on 16 vCPUs (Intel Xeon).", "r²SCAN+SOC single point with band energies (36 atoms, 12 k-points, with a search for the band edges over many further k-points): 32 s on 16 vCPUs (AMD EPYC).", "Together these used 24 vCPU-minutes."]}}